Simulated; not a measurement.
{"formula": "CuAg4Ga4", "space_group": "I4/mmm", "property": "electric field gradients and quadrupole couplings", "method": {"name": "r²SCAN", "program": "dft", "known_error": "In our tests on 74 crystals, 83 quadrupole couplings of various elements lay typically 10% from the measured ones, and within 25% four times in five, though small ones can be far off."}, "notes": ["The gradients are for atoms at rest. Vzz is the tensor's principal value of largest size. A coupling is the size of eQVzz/h, for the isotope's tabulated quadrupole moment Q (Stone, IAEA, INDC(NDS)-0833, 2021)."], "caution": "Some of these results are doubtful; see the notes after them.", "values": {"sites": {"Cu": {"Vzz_1e21_V_per_m2": -1.36, "asymmetry": 0.0, "Vzz_axis": "along c", "isotope": "63Cu", "quadrupole_coupling_size_MHz": 7.23, "highest_NQR_line_MHz": 3.61}, "Ag": {"Vzz_1e21_V_per_m2": -2.12, "asymmetry": 0.33}, "Ga": {"Vzz_1e21_V_per_m2": null}}}, "structure": {"cell": {"a": 8.601, "c": 3.955}, "sites": [["Cu", "2a", 0, 0, 0], ["Ag", "8h", 0.3363, 0.3363, 0], ["Ga", "8i", 0.3308, 0, 0]], "relaxed_in": "r²SCAN", "starting_structure": "a calculated one from the Alexandria database"}, "ground_state": {"method": "r²SCAN", "program": "dft", "energy_above_hull_meV_per_atom": 107, "magnetic_order": "none"}, "notes_on_the_results": {"notes": ["In 10²¹ V/m², Vzz comes out as +0.28 (asymmetry 0.10) at Ga. That isn't given as a value, since it changes much with the k-points.", "By Löwdin's projections, Cu's d orbitals hold 9.81 electrons, and dxy + dx²−y² − (dxz + dyz)/2 − dz² is −0.01, with z along the axis of Vzz. These counts move charge from anions to cations, so they compare only between sites with like neighbours, and to about 0.03 electron. A positive imbalance makes Vzz more positive, but uneven p orbitals, which aren't counted, often outweigh it.", "At Ag, a coarser mesh of k-points may change the gradient by up to a quarter, or by 0.04 × 10²¹ V/m² where it is small."]}, "run_times": {"this_property": ["r²SCAN single point with electric field gradients (9 atoms, 3,000 k-points): 13 s on 16 vCPUs (AMD EPYC).", "r²SCAN single point with electric field gradients (9 atoms, 1,296 k-points): 37 s on 4 vCPUs (Intel Xeon).", "r²SCAN single point (9 atoms, 648 k-points): 32 s on 4 vCPUs (Intel Xeon).", "Together these used 8.1 vCPU-minutes."]}}